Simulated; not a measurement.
{"formula": "Nb3Si2", "space_group": "P4/mbm", "property": "lattice thermal conductivity", "of": {"temperature_K": 300}, "method": {"name": "the phonons' Boltzmann equation with three-phonon, four-phonon and isotope scattering but none by electrons, and wave-like tunnelling between branches, on forces from r²SCAN", "program": "The DFT code, phono3py 4.13 and FourPhonon 1.3, with our own scripts for the force constants", "known_error": "In our test on six metals, against the lattice's part in published calculations that have the electrons' scattering, three came within 15% and three were about 2 to 4 times too high, and four carbides and nitrides that we checked for their high values were 4 to 9 times too high."}, "notes": ["The conductivity is a mean over directions, for the perfect lattice as it is at 0 K, whether or not that survives to this temperature.", "The force constants were fitted to the forces in 82 randomly displaced supercells, without the long-range forces of Born charges, which need a gap.", "In r²SCAN the crystal has no gap, or one of under 0.1 eV. Heat that electrons carry, which is most of a good metal's, is left out, and so is their scattering of phonons. In our test, InAs, InSb and black phosphorus, whose calculated gaps are under 0.1 eV, came within 13% of their measured conductivities. Cu, TiC and θ-TaN came within 15% of the lattice's part in published calculations that have that scattering, but W was 4 times as high. Al was about 2 to 3.5 times as high as published even without it. TiN, HfN, TaC and NbC, which were checked for their high values, were 4 to 9 times as high as published lattice parts.", "The strongest bonds set the cubic forces' share, which says little of a loosely held atom.", "The carriers' medians are weighted by the heat that each mode carries, and that of the free path needn't be the product of the other two. These medians follow whichever modes still carry the heat, so more scattering can raise them.", "Branches are counted from the lowest at each wavevector.", "The phonons' mesh has 1,215 wavevectors, and a listed mode's share of the heat is that of all its equivalent wavevectors together. The modes nearest Γ also stand for the longer waves that the mesh misses, so their shares, and those of the lowest frequencies, depend on the mesh.", "Tunnelling between branches is in the conductivity, and is left out of the shares of the heat and of the medians. Tunnelling isn't calculated again for any figure in grains, with one isotope or without four-phonon scattering.", "The grains' walls are taken to scatter every phonon.", "The heat capacity and the diffusivity too are the vibrations' alone.", "The supercells' electrons are smeared by 0.2 eV, which weakens any anomaly that comes from the Fermi surface.", "Wavevectors q are in the reciprocal axes of the conventional cell."], "caution": "Some of these results are doubtful; see the notes after them.", "structure": {"cell": {"a": 6.732, "c": 3.502}, "sites": [["Nb", "2a", 0, 0, 0], ["Nb", "4h", 0.1718, 0.6718, 0.5], ["Si", "4g", 0.3729, 0.8729, 0]], "relaxed_in": "r²SCAN", "starting_structure": "a calculated one from the Materials Project"}, "values": {"conductivity_W_per_m_K": 20, "conductivity_by_axis_W_per_m_K": {"a": 18, "b": 18, "c": 25}, "isotopically_pure_conductivity_W_per_m_K": 21, "conductivity_in_100_nm_grains_W_per_m_K": 11, "lattice_thermal_diffusivity_mm2_per_s": 9.0, "isochoric_heat_capacity_MJ_per_m3_K": 2.28, "heat_carriers": {"median_free_path_nm": 82, "median_speed_km_per_s": 3.1, "median_lifetime_ps": 29, "percent_of_heat_capacity_that_carries_half_the_heat": 2.3}, "frequency_below_which_heat_is_carried_cm-1": {"50%": 102, "90%": 165}, "percent_of_heat_by_frequency_cm-1": {"0 to 40": 8, "40 to 60": 12, "60 to 80": 12, "80 to 100": 16, "100 to 120": 16, "120 to 140": 16, "140 to 160": 7, "160 to 180": 5, "180 to 200": 3, "over 200": 4}, "percent_of_heat_by_branch": {"1": 24, "2": 19, "3": 24, "4": 11, "5": 6, "6": 2, "7 to 30": 14}, "modes_that_carry_the_most_heat": [{"branch": 3, "at": "q = (1/9, 0, 1/15)", "equivalent_wavevectors": 8, "frequency_cm-1": 60, "speed_km_per_s": 6.7, "lifetime_ps": 46, "percent_of_heat": 2.8}, {"branch": 3, "at": "q = (1/9, 1/9, 1/15)", "equivalent_wavevectors": 8, "frequency_cm-1": 72, "speed_km_per_s": 6.6, "lifetime_ps": 46, "percent_of_heat": 2.4}, {"branch": 3, "at": "q = (1/9, 0, 0)", "equivalent_wavevectors": 4, "frequency_cm-1": 40, "speed_km_per_s": 7.0, "lifetime_ps": 66, "percent_of_heat": 2.3}, {"branch": 3, "at": "q = (1/9, 1/9, 0)", "equivalent_wavevectors": 4, "frequency_cm-1": 56, "speed_km_per_s": 6.9, "lifetime_ps": 66, "percent_of_heat": 2.0}, {"branch": 3, "at": "q = (2/9, 1/9, 1/15)", "equivalent_wavevectors": 16, "frequency_cm-1": 94, "speed_km_per_s": 5.2, "lifetime_ps": 25, "percent_of_heat": 1.3}, {"branch": 3, "at": "q = (2/9, 1/9, 0)", "equivalent_wavevectors": 8, "frequency_cm-1": 84, "speed_km_per_s": 5.6, "lifetime_ps": 41, "percent_of_heat": 1.3}, {"branch": 1, "at": "q = (1/9, 0, 0)", "equivalent_wavevectors": 4, "frequency_cm-1": 22, "speed_km_per_s": 4.0, "lifetime_ps": 99, "percent_of_heat": 1.1}, {"branch": 3, "at": "q = (1/9, 0, 2/15)", "equivalent_wavevectors": 8, "frequency_cm-1": 91, "speed_km_per_s": 5.6, "lifetime_ps": 35, "percent_of_heat": 1.1}], "heat_capacity_weighted_anharmonic_linewidth_percent_of_frequency": 0.41, "cubic_forces_at_classical_thermal_displacements_percent_of_harmonic": 12, "four_phonon_percent_of_heat_carrying_phonons_scattering": 5, "tunnelling_percent_of_conductivity": 1}, "ground_state": {"method": "r²SCAN", "program": "dft", "energy_above_hull_meV_per_atom": 16, "magnetic_order": "none"}, "notes_on_the_results": {"notes": ["Its phonons live so long that scattering by electrons, which is left out, may well dominate. So the conductivity may be several times too high, and fall too fast with temperature.", "The conductivity would be 5% higher without four-phonon scattering, and 1% lower in the relaxation-time approximation.", "Our own correction for the longest sound waves, which phono3py's mesh samples poorly, gives 7% of the conductivity.", "A separate calculation of its harmonic spectrum, by frozen waves, found no imaginary mode at its own wavevectors."]}, "run_times": {"this_property": ["Drawing of randomly displaced supercells: 1 s on 4 vCPUs (AMD EPYC).", "r²SCAN single point, 86 runs: from 14 s (40 atoms, 28 k-points) to 63 s (50 atoms, 3×3×3 k-mesh) on 16 vCPUs, summing to 38 min.", "phono3py and FourPhonon, phonon Boltzmann transport with three-phonon scattering and randomly sampled four-phonon processes, after a fit of force constants to given forces (10 atoms, 1,215 three-phonon q-points): 3.8 min on 16 vCPUs (AMD EPYC).", "Together these used 11 vCPU-hours."]}}